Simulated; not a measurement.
{"formula": "Sr8As3PBr4", "space_group": "R-3m", "property": "relaxed structure and formation energy", "method": {"name": "r²SCAN+rVV10", "program": "dft"}, "notes": ["A learned potential took the relaxation's first steps, and DFT finished it. No distortion of lower symmetry was looked for, except any that an order of spins or orbitals brings, so the crystal may be unstable against one.", "The hull is built from a list of measured and predicted phases of these elements, in the same method. Most of those were relaxed by a learned potential and then loosely by DFT, which in a few left the potential's cell as it was.", "A label such as Sr1 counts that element's sites, in the structure's order.", "Our list of phases has no other structure of this formula, so none was compared.", "The gap in r²SCAN+rVV10 is typically 20 to 30% too narrow, by our tests."], "caution": "Some of these results are doubtful; see the notes after them.", "structure": {"cell": {"a": 9.018, "c": 21.968}, "sites": [["Sr", "6c", 0, 0, 0.2383], ["Sr", "18h", 0.165, 0.835, 0.5711], ["As", "9d", 0.5, 0, 0.5], ["P", "3b", 0, 0, 0.5], ["Br", "3a", 0, 0, 0], ["Br", "9e", 0.5, 0, 0]], "relaxed_in": "r²SCAN+rVV10", "before_relaxation": {"source": "a calculated one from the Alexandria database", "space_group": "R-3m", "cell": {"a": 9.095, "c": 22.485}, "sites": [["Sr", "6c", 0, 0, 0.2373], ["Sr", "18h", 0.1644, 0.8356, 0.5699], ["As", "9d", 0.5, 0, 0.5], ["P", "3b", 0, 0, 0.5], ["Br", "3a", 0, 0, 0], ["Br", "9e", 0.5, 0, 0]]}}, "values": {"formation_energy_eV_per_atom": -1.842, "energy_above_hull_meV_per_atom": 1, "cohesive_energy_eV_per_atom": 3.98, "band_gap_eV": 1.66, "density_g_per_cm3": 4.11, "volume_Å3_per_atom": 32.23, "magnetic_order": "none", "dimensions_of_bonding": 3, "is_polar": false, "nearest_neighbours_Å": {"Sr–P": 3.01, "Sr–As": 3.04, "Sr–Br": 3.33}, "neighbours": {"Sr1": "3 As at 3.04 Å and 3 Br at 3.34 Å [SrAs₃Br₃ octahedron, angles 85 to 96°]", "Sr2": "1 P at 3.01 Å, 2 As at 3.05 Å and 3 Br (2 at 3.33 and 1 at 3.36 Å) [SrPAs₂Br₃ octahedron, angles 85 to 96°]", "As": "6 Sr (2 at 3.04 and 4 at 3.05 Å)", "P": "6 Sr at 3.01 Å", "Br1": "6 Sr at 3.36 Å", "Br2": "6 Sr (4 at 3.33 and 2 at 3.34 Å)"}, "lowest_mixture_of_other_formulas": [{"formula": "Sr2AsBr", "space_group": "R-3m", "share_of_atoms": 0.75, "formation_energy_eV_per_atom": -1.848, "structure_is_from": "Alexandria"}, {"formula": "Sr2PBr", "space_group": "R-3m", "share_of_atoms": 0.25, "formation_energy_eV_per_atom": -1.83, "structure_is_from": "Alexandria"}], "energy_above_that_mixture_meV_per_atom": 1}, "notes_on_the_results": {"notes": ["Through its 3 As and 3 Br, Sr1 shares edges with 12 Sr, and corners with 6 Sr (Sr–As/Br–Sr 180°). Through its 2 As, 1 P and 3 Br, Sr2 shares edges with 12 Sr, and corners with 6 Sr (Sr–P/As/Br–Sr 180°).", "The formation energy is relative to fcc Sr (ferromagnetic in r²SCAN+rVV10, unlike the real metal; the moments lower that metal by about 8 meV per Sr atom), grey As, black P (measured enthalpies usually start from red P or else from white P, which lies higher) and solid Br₂.", "No moments survive from a start with parallel spins.", "Whether the band gap is direct is left open, since the calculated cell is nearly 4 copies of a smaller one, whose bands it folds together."], "on_the_method": {"known_error": "On compounds with a large volume per atom in our tests, it missed measured formation enthalpies by 0.06 eV per atom and volumes by 1.7% on average. Its competing phases and elements may have used any of our builds. Put on one zero, their energies agreed within 0.13 meV per atom in nine of ten, but about one magnetic run in fifty ended in another state."}}, "run_times": {"relaxation_and_ground_state": ["The learned potential PET-MAD, first guess at the structure, which DFT may not use (16 atoms): 11 s on 4 vCPUs (AMD EPYC).", "r²SCAN+rVV10 single point, 2 runs (16 atoms): 16 s (3×3×3 k-mesh, spin-polarised) and 17 s (80 k-points) on 4 vCPUs (AMD EPYC).", "r²SCAN+rVV10 relaxation (16 atoms, 3×3×3 k-mesh, 5 steps): 9 s on 16 vCPUs (AMD EPYC).", "r²SCAN+rVV10 single point with band energies (16 atoms, 3×3×3 k-mesh, bands at 35 k-points): 8 s on 16 vCPUs (AMD EPYC).", "r²SCAN+rVV10 single point with band energies (16 atoms, 3×3×3 k-mesh, bands at 3 k-points): 15 s on 4 vCPUs (Intel Xeon).", "Together these used 8.5 vCPU-minutes."]}}